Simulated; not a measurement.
{"formula": "BN", "space_group": "P-6m2", "property": "dielectric response", "method": {"name": "r²SCAN perturbation theory for the field, and r²SCAN+rVV10 finite displacements for the vibrations, at 0 K", "program": "dft", "known_error": "In our tests against measurements, in r²SCAN, electronic permittivities of main-group and closed-shell compounds were typically 4% too high (65 crystals), and static ones under 20 were 4% off (85, mostly measured at room temperature)."}, "notes": ["The indices and the reflectance, at normal incidence, hold well below the gap and above the vibrations, and the polarisability is by Clausius and Mossotti's relation. A single permittivity is a mean over directions, and the single index and the reflectance follow from the mean electronic permittivity. The principal indices are listed lowest first, and the birefringence is their spread.", "Tensors have x along a and y in the plane of a and b, and a Born tensor is that of the atom at its site's listed position, with a row for each direction of the field. An element's sites are numbered in the structure's order.", "The listed frequencies are harmonic, at Γ and transverse, with each degenerate set given once. Stability away from Γ wasn't calculated.", "The static permittivity is for a cell that keeps its shape, so it leaves out any part from a piezoelectric strain.", "The remaining notes are on the crystal's structure and ground state.", "The gap in r²SCAN+rVV10 is typically 20 to 30% too narrow, by our tests."], "values": {"static_permittivity": 5.26, "electronic_permittivity": 3.89, "ionic_permittivity": 1.36, "refractive_index": 1.97, "principal_refractive_indices": [1.636, 2.122, 2.122], "birefringence": 0.486, "reflectance_below_the_gap": 0.107, "electronic_polarisability_Å3_per_formula_unit": 2.07, "static_permittivity_tensor": [[6.3, 0, 0], [0, 6.3, 0], [0, 0, 3.17]], "electronic_permittivity_tensor": [[4.5, 0, 0], [0, 4.5, 0], [0, 0, 2.68]], "born_charges_e": [{"site": "B1", "mean": 2.08, "tensor": [[2.71, 0, 0], [0, 2.71, 0], [0, 0, 0.83]]}, {"site": "B2", "mean": 2.05, "tensor": [[2.71, 0, 0], [0, 2.71, 0], [0, 0, 0.71]]}, {"site": "N1", "mean": -2.05, "tensor": [[-2.7, 0, 0], [0, -2.7, 0], [0, 0, -0.76]]}, {"site": "N2", "mean": -2.08, "tensor": [[-2.72, 0, 0], [0, -2.72, 0], [0, 0, -0.78]]}], "infrared_active_frequencies_cm-1": [54, 132, 764, 821, 1371, 1375], "permittivity_that_each_adds": [0.01, 0.01, 0.15, 0.0, 1.01, 0.18], "other_optical_frequencies_cm-1": [], "highest_polar_longitudinal_frequency_cm-1": 1622}, "measured": ["Measured on BN (F-43m): electronic permittivity 4.46.", "Measured on BN (cubic): electronic permittivity 4.5 (polycrystal, 298 K, hot-pressed compact of crystallites, infrared reflectivity oscillator analysis).", "Measured on BN (cubic, F-43m): electronic permittivity 4.5 (300 K).", "Measured on BN (hexagonal, AA' stacking, P63/mmc): highest zone-centre phonon 1366 cm⁻¹ (Raman spectroscopy).", "Measured on BN (zincblende, F-43m): refractive index 2.117 (nominally at 540-590 nm).", "Measured on BN (cubic, F-43m): refractive index 2.12.", "Measured on BN (hexagonal layered (hBN), P63/mmc): size of the birefringence 0.9 (single crystal, at 250 nm, optically negative, imaging spectroscopic ellipsometry).", "Measured on BN (cubic): static permittivity 7.1 (polycrystal, 298 K, hot-pressed compact of crystallites, infrared reflectivity oscillator analysis).", "Measured on BN (phase not stated): static permittivity 7.1.", "Measured on BN (cubic, F-43m): zone-centre LO phonon 1306 cm⁻¹ (298 K, Raman scattering).", "Measured on BN (cubic, zinc blende, F-43m): zone-centre LO phonon 1305 cm⁻¹ (298 K, Raman scattering).", "Measured on BN (zincblende, F-43m): zone-centre LO phonon 161.7 meV."], "structure": {"cell": {"a": 2.5, "c": 6.508}, "sites": [["B", "1a", 0, 0, 0], ["B", "1d", "1/3", "2/3", 0.5], ["N", "1b", 0, 0, 0.5], ["N", "1e", "2/3", "1/3", 0]], "relaxed_in": "r²SCAN+rVV10", "starting_structure": "a calculated one from the Alexandria database"}, "ground_state": {"method": "r²SCAN+rVV10", "program": "dft", "energy_above_hull_meV_per_atom": 0, "magnetic_order": "none"}, "notes_on_the_results": {"notes": ["Of the 1.36 that the ions add to the mean permittivity, 1.01 comes from the vibration at 1371 cm⁻¹ (kinetic energy 56% B and 44% N), 0.18 from that at 1375 cm⁻¹ (56% B and 44% N) and 0.15 from that at 764 cm⁻¹ (56% B and 44% N). The polar vibrations' mean frequency, weighted by what each adds and taken over inverse squares, is 1225 cm⁻¹. That leaves out those under 764 cm⁻¹, which together add only 0.02.", "The lowest optical vibration's kinetic energy is 56% N and 44% B, and the highest one's 56% B and 44% N."]}, "run_times": {"this_property": ["r²SCAN+rVV10 finite-difference Γ-point phonons with their ground state (4 atoms, 324 k-points): 28 s on 4 vCPUs (Intel Xeon).", "r²SCAN DFPT permittivity and Born charges with their ground state (4 atoms, 324 k-points, further k-points of its own for the field's response): 8 s on 4 vCPUs (AMD EPYC).", "Together these used 2.4 vCPU-minutes."]}}